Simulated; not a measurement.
{"formula": "SrRh2Sb2", "space_group": "P4/nmm", "property": "altermagnetism and spin splitting", "method": {"name": "r²SCAN", "program": "dft", "known_error": "Its classing of a given order agreed with a second analysis for all 137 antiferromagnets in our tests, so it is as sure as the calculated order and structure."}, "notes": ["The values leave out spin–orbit coupling."], "caution": "The crystal's structure or ground state is in some doubt; see the notes after the results.", "values": {"is_altermagnet": false, "largest_spin_moment_within_a_sphere_μB": 0.31}, "structure": {"origin_choice": 2, "cell": {"a": 4.579, "c": 10.55}, "sites": [["Sr", "2c", 0.25, 0.25, 0.2489], ["Rh", "2a", 0.75, 0.25, 0], ["Rh", "2c", 0.25, 0.25, 0.6225], ["Sb", "2b", 0.75, 0.25, 0.5], ["Sb", "2c", 0.25, 0.25, 0.8724]], "relaxed_in": "r²SCAN", "starting_structure": "a calculated one, made by putting other elements into a structure from the Materials Project or the Crystallography Open Database and relaxing it with the learned potential PET-OMat"}, "ground_state": {"method": "r²SCAN", "program": "dft", "energy_above_hull_meV_per_atom": 0, "magnetic_order": "antiferromagnetic", "kind_of_order_is_decided_in_this_method": false}, "notes_on_the_results": {"notes": ["In the calculated order, spins are parallel out to 10.24 Å, and opposed in all of the Rh1–Rh1 pairs at 10.55 Å and in all at 11.04 Å. An element's sites are numbered as they come in the structure. The real crystal's pattern can be another.", "It isn't an altermagnet, since a translation takes one spin's atoms to the other's, which makes the two spins' bands the same at every k-point. None of the orders that were searched is one.", "The remaining notes are on the crystal's structure and ground state.", "The magnetic order is undecided, since the lowest states are too close to rank with confidence. DFT often gives a metal weak moments that the real one lacks, so this one's may not be real.", "The ground state leaves out spin–orbit coupling, which is strong on Rh, and can change or remove the moments, and with them the order and any gap."]}}